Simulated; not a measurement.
{"series": "Wet etching by water, with 3 further water molecules: B–OSi(OH)₃, with OH or F on the centre", "what_changes": "the number of F groups on the centre", "about": "These values are gathered from the members' own records, and the series may have further members that aren't given here. A pair of members is compared in the methods that have both. The methods disagree on it if two put it in opposite orders, each by more than any stated margin, and it's otherwise too close to tell if one is within that margin. Signs are counted likewise. A percentage is null where the mean size is within the margin. Agreement between methods doesn't show that they're right.", "quantities": [{"quantity": "the free-energy barrier at 25 °C, in kJ/mol, as the largest rise from the separate reactants, their complex or an intermediate", "methods_and_checks": ["Each cluster is a free molecule, whose name gives the bond that breaks after a dash, or as atoms 1 and 2 of its SMILES, and one step's rate isn't a film's etch rate. The functionals' values are def2-TZVPD single points by PySCF 2.15.1, in SMD water unless another continuum is named, on B3LYP-D4's structures, which a learned potential proposed, and with B3LYP-D4's vibrations. Any CCSD(T) is Psi4 1.11's DLPNO, with MP2's correction to the basis limit and ωB97M-V's solvation. The separate reactants are the cluster alone, and the etchant with its waters, each at 1 mol/L but for water, which is pure. Every method's barrier is along the path whose top is the lowest found by ωB97M-V, though it may start from a minimum beside that path, and every method's highest free energy is on that same path, which needn't be the lowest by the other methods. These calculations missed their check against measurements. ωB97M-V's barriers are 13 kJ/mol (17%) off on average for molecules in water, and order 49 of 53 clearly different pairs rightly, but its differences are about as far off as the measured ones are large. Against films' etch rates it's 27 kJ/mol (30%) off for Si, Ge and their compounds, and 44 (54%) too low for metals' oxides. It orders only 24 of 35 clear pairs of films rightly, and wrongly makes nitride faster than silica in dilute HF, and Ge slower than Si in H₂O₂."], "members": [{"member": "B(OH)₂–OSi(OH)₃", "note": "Associative.", "ωB97M-V": 55.4, "PBE0-D3(BJ)": 47.1, "r²SCAN-D4": 41.6, "LC-ωPBE-D3(BJ)": 50.3, "CCSD(T)": 64.5, "ωB97M-V in C-PCM": 59.0}, {"member": "B(OH)F–OSi(OH)₃", "note": "Associative.", "ωB97M-V": 29.0, "PBE0-D3(BJ)": 31.4, "r²SCAN-D4": 28.7, "LC-ωPBE-D3(BJ)": 33.4, "CCSD(T)": 37.1, "ωB97M-V in C-PCM": 30.1}, {"member": "BF₂–OSi(OH)₃", "note": "Associative.", "ωB97M-V": 43.4, "PBE0-D3(BJ)": 48.7, "r²SCAN-D4": 45.6, "LC-ωPBE-D3(BJ)": 51.1, "CCSD(T)": 42.6}]}, {"quantity": "the path's highest free energy above the separate reactants at 25 °C, in kJ/mol", "methods_and_checks": ["Each cluster is a free molecule, whose name gives the bond that breaks after a dash, or as atoms 1 and 2 of its SMILES, and one step's rate isn't a film's etch rate. The functionals' values are def2-TZVPD single points by PySCF 2.15.1, in SMD water unless another continuum is named, on B3LYP-D4's structures, which a learned potential proposed, and with B3LYP-D4's vibrations. Any CCSD(T) is Psi4 1.11's DLPNO, with MP2's correction to the basis limit and ωB97M-V's solvation. The separate reactants are the cluster alone, and the etchant with its waters, each at 1 mol/L but for water, which is pure. Every method's barrier is along the path whose top is the lowest found by ωB97M-V, though it may start from a minimum beside that path, and every method's highest free energy is on that same path, which needn't be the lowest by the other methods. These calculations missed their check against measurements. ωB97M-V's barriers are 13 kJ/mol (17%) off on average for molecules in water, and order 49 of 53 clearly different pairs rightly, but its differences are about as far off as the measured ones are large. Against films' etch rates it's 27 kJ/mol (30%) off for Si, Ge and their compounds, and 44 (54%) too low for metals' oxides. It orders only 24 of 35 clear pairs of films rightly, and wrongly makes nitride faster than silica in dilute HF, and Ge slower than Si in H₂O₂."], "members": [{"member": "B(OH)₂–OSi(OH)₃", "ωB97M-V": 55.4, "PBE0-D3(BJ)": 47.1, "r²SCAN-D4": 41.6, "LC-ωPBE-D3(BJ)": 50.3, "CCSD(T)": 64.5, "ωB97M-V in C-PCM": 59.0}, {"member": "B(OH)F–OSi(OH)₃", "ωB97M-V": 29.0, "PBE0-D3(BJ)": 30.4, "r²SCAN-D4": 24.1, "LC-ωPBE-D3(BJ)": 33.1, "CCSD(T)": 37.1, "ωB97M-V in C-PCM": 30.1}, {"member": "BF₂–OSi(OH)₃", "ωB97M-V": 7.2, "PBE0-D3(BJ)": 9.0, "r²SCAN-D4": 2.4, "LC-ωPBE-D3(BJ)": 11.7, "CCSD(T)": 11.9, "ωB97M-V in C-PCM": 8.2}], "agreement": {"margin": 4.0, "all methods": {"on_each_member's_sign": {"agree": 2, "disagree": 0, "too_close_to_tell": 1}, "on_each_pair's_order": {"agree": 3, "disagree": 0}}, "PBE0-D3(BJ) against ωB97M-V": {"on_each_member's_sign": {"agree": 3, "disagree": 0}, "on_each_pair's_order": {"agree": 3, "disagree": 0}, "mean_difference": -1.7, "mean_absolute_difference_as_percent_of_the_mean_size": 12.6, "mean_absolute_difference_in_changes_between_members_as_percent_of_their_mean_size": 21.0}, "r²SCAN-D4 against ωB97M-V": {"on_each_member's_sign": {"agree": 2, "disagree": 0, "too_close_to_tell": 1}, "on_each_pair's_order": {"agree": 3, "disagree": 0}, "mean_difference": -7.83, "mean_absolute_difference_as_percent_of_the_mean_size": 25.7, "mean_absolute_difference_in_changes_between_members_as_percent_of_their_mean_size": 18.7}, "LC-ωPBE-D3(BJ) against ωB97M-V": {"on_each_member's_sign": {"agree": 3, "disagree": 0}, "on_each_pair's_order": {"agree": 3, "disagree": 0}, "mean_difference": 1.17, "mean_absolute_difference_as_percent_of_the_mean_size": 15.0, "mean_absolute_difference_in_changes_between_members_as_percent_of_their_mean_size": 19.9}, "CCSD(T) against ωB97M-V": {"on_each_member's_sign": {"agree": 3, "disagree": 0}, "on_each_pair's_order": {"agree": 3, "disagree": 0}, "mean_difference": 7.3, "mean_absolute_difference_as_percent_of_the_mean_size": 23.9, "mean_absolute_difference_in_changes_between_members_as_percent_of_their_mean_size": 9.1}, "ωB97M-V in C-PCM against ωB97M-V": {"on_each_member's_sign": {"agree": 3, "disagree": 0}, "on_each_pair's_order": {"agree": 3, "disagree": 0}, "mean_difference": 1.9, "mean_absolute_difference_as_percent_of_the_mean_size": 6.2, "mean_absolute_difference_in_changes_between_members_as_percent_of_their_mean_size": 5.4}}}, {"quantity": "the free energy of the whole reaction with the neutral reagent, between separate molecules with no explicit water at 25 °C, in kJ/mol", "methods_and_checks": ["Each cluster is a free molecule, whose name gives the bond that breaks after a dash, or as atoms 1 and 2 of its SMILES, and one step's rate isn't a film's etch rate. The functionals' values are def2-TZVPD single points by PySCF 2.15.1, in SMD water unless another continuum is named, on B3LYP-D4's structures, which a learned potential proposed, and with B3LYP-D4's vibrations. Any CCSD(T) is Psi4 1.11's DLPNO, with MP2's correction to the basis limit and ωB97M-V's solvation. The separate reactants are the cluster alone, and the etchant with its waters, each at 1 mol/L but for water, which is pure.", "Against eight measured equilibria, ωB97M-V's net reactions are 28 kJ/mol (109%) too favourable for the four in which HF replaces a borate's OH, and 6 (47%) off on average for the rest."], "members": [{"member": "B(OH)₂–OSi(OH)₃", "ωB97M-V": -10.5, "PBE0-D3(BJ)": -11.5, "r²SCAN-D4": -11.2, "LC-ωPBE-D3(BJ)": -10.7, "CCSD(T)": -9.6, "ωB97M-V in C-PCM": -9.5}, {"member": "B(OH)F–OSi(OH)₃", "ωB97M-V": -10.8, "PBE0-D3(BJ)": -11.1, "r²SCAN-D4": -11.1, "LC-ωPBE-D3(BJ)": -11.0, "CCSD(T)": -9.3, "ωB97M-V in C-PCM": -7.7}, {"member": "BF₂–OSi(OH)₃", "ωB97M-V": -15.4, "PBE0-D3(BJ)": -16.2, "r²SCAN-D4": -16.0, "LC-ωPBE-D3(BJ)": -15.6, "CCSD(T)": -14.7, "ωB97M-V in C-PCM": -13.6}], "agreement": {"margin": 4.0, "all methods": {"on_each_member's_sign": {"agree": 3, "disagree": 0}, "on_each_pair's_order": {"agree": 2, "disagree": 0, "too_close_to_tell": 1}}, "PBE0-D3(BJ) against ωB97M-V": {"on_each_member's_sign": {"agree": 3, "disagree": 0}, "on_each_pair's_order": {"agree": 2, "disagree": 0, "too_close_to_tell": 1}, "mean_difference": -0.7, "mean_absolute_difference_as_percent_of_the_mean_size": 5.7, "mean_absolute_difference_in_changes_between_members_as_percent_of_their_mean_size": null}, "r²SCAN-D4 against ωB97M-V": {"on_each_member's_sign": {"agree": 3, "disagree": 0}, "on_each_pair's_order": {"agree": 2, "disagree": 0, "too_close_to_tell": 1}, "mean_difference": -0.533, "mean_absolute_difference_as_percent_of_the_mean_size": 4.4, "mean_absolute_difference_in_changes_between_members_as_percent_of_their_mean_size": null}, "LC-ωPBE-D3(BJ) against ωB97M-V": {"on_each_member's_sign": {"agree": 3, "disagree": 0}, "on_each_pair's_order": {"agree": 2, "disagree": 0, "too_close_to_tell": 1}, "mean_difference": -0.2, "mean_absolute_difference_as_percent_of_the_mean_size": 1.6, "mean_absolute_difference_in_changes_between_members_as_percent_of_their_mean_size": null}, "CCSD(T) against ωB97M-V": {"on_each_member's_sign": {"agree": 3, "disagree": 0}, "on_each_pair's_order": {"agree": 2, "disagree": 0, "too_close_to_tell": 1}, "mean_difference": 1.03, "mean_absolute_difference_as_percent_of_the_mean_size": 8.4, "mean_absolute_difference_in_changes_between_members_as_percent_of_their_mean_size": null}, "ωB97M-V in C-PCM against ωB97M-V": {"on_each_member's_sign": {"agree": 3, "disagree": 0}, "on_each_pair's_order": {"agree": 2, "disagree": 0, "too_close_to_tell": 1}, "mean_difference": 1.97, "mean_absolute_difference_as_percent_of_the_mean_size": 16.1, "mean_absolute_difference_in_changes_between_members_as_percent_of_their_mean_size": null}}}]}